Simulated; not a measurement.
{"material": "amorphous SiO₂/largely crystalline HfO₂ with an oxide layer of 75% Mo and 25% In", "family": "dipole layers between amorphous silica and largely crystalline hafnia", "design": {"dopant": "Mo", "codopant": "In", "share": 25}, "added_cations_1e14_per_cm2": {"In": 1.81, "Mo": 5.44}, "method": "Learned potentials made this structure. NEP89 quenched the two films, and PET-MAD relaxed them, and then, with every mass set to 25 u, melted the middle of the stack at 5000 K, held it at 3200 K for 4.5 ps, cooled it to 1400 K in 9 ps and then to 100 K, and relaxed it. r²SCAN at 500 eV (PAW, Γ point, dipole correction) then relaxed it for up to 12 steps, towards 0.12 eV/Å. Atoms tagged 0 stayed where the potentials put them, and those tagged 2 moved as one body. The undoped stacks' and crystalline oxides' values were calculated beforehand in the DFT code, with the same PAW files. A threshold shift is the vacuum step of a blank, which is the same stack with a layer of HfO₂, less this stack's.", "check_against_measurements": "This method missed its check: for six elements, differences between mean shifts were 0.32 V off, where 0.25 was allowed and predicting no change gives 0.44. That supports a large change's direction, and not its size. The other quantities are unchecked. No measured shift was compared for In. No measured shift was compared for Mo.", "limits": "There is no silicon channel, gate metal or fixed charge, and the layer was put at the interface by hand. The potentials have no explicit long-range electrostatics. PET-MAD's energies favour large dipoles more than r²SCAN's do, so it probably exaggerates differences between layers. The slab's free faces can set its gap. The melt's height is fixed by an assumed volume for each oxide, which the added thickness mostly repeats.", "note": "This is one small glass. Its step scatters from glass to glass by 0.6 to 1.2 V, depending on the layer, so only the mean of many is a prediction. A state's shares are as the DFT code divides it among the atoms, and another division would give other shares.", "zero_of_the_shifts": "The blank only adds HfO₂ to HfO₂, which should shift nothing, yet its vacuum step lies 0.26 ± 0.05 V from that of the stack with no layer, for an unknown cause. So the zero of these shifts is unsure by about that much, and those from the blank were mostly more negative than the measured ones.", "threshold_shift_of_all_cells_V": {"mean": -0.289, "standard_error": 0.073, "cells": 125, "mean_from_the_stack_with_no_layer": -0.028}, "r2SCAN": {"vacuum_step_hafnia_less_silica_eV": -0.685, "slab_gap_eV": 2.153, "highest_filled_state_shares": {"O": 0.95, "Si": 0.0, "Hf": 0.03, "Mo": 0.0, "In": 0.01}, "lowest_empty_state_shares": {"O": 0.38, "Si": 0.0, "Hf": 0.03, "Mo": 0.58, "In": 0.01}, "threshold_shift_V": -1.177, "largest_force_left_eV_per_angstrom": 0.118, "dopants": {"In": {"effective_coordination_number": 5.51, "oxygen_bond_angstrom": 2.168, "share_of_its_oxygens_on_Si": 0.08, "share_of_its_oxygens_on_Hf": 0.83}, "Mo": {"effective_coordination_number": 4.08, "oxygen_bond_angstrom": 1.791, "share_of_its_oxygens_on_Si": 0.08, "share_of_its_oxygens_on_Hf": 0.62}}, "Si_O_Si_bridges": 46, "oxygens_on_one_Si": 4, "O_O_bonds": 0}, "structure_from_the_learned_potentials": {"cell_angstrom": [10.5, 10.5, 30.0], "elements": "O O O O Si O Si O O O O O Si O O Si Si Si O Si Si O O O Si O Si O O Si O O O Si O O O O O Si Si O O Si O O O O O Si Si O O O O O O Si Si O Si O O O Si Si O O Si O O Si O Hf Hf O O O O O O O O O O O O Hf O O Hf Hf O O O Hf Hf O O Hf O Hf Hf O Hf Hf Hf Hf O O Hf O Hf O O O O O O O O O O Hf O O O O Hf Hf Hf Hf O O O O Hf O Hf O O Hf O O O O O O O Mo In O O O Mo O O O Mo O Mo O O O O Mo O O O In O O Mo", "tags": "01001111001000010100011011110001001000001110110010001011111100011010110121211222221112211222122211121112112111222212111121112122211212222221211111111111111111111111111111111", "positions_angstrom": [[7.958, 3.794, 7.479], [6.158, 8.412, 9.792], [5.118, 6.359, 5.179], [9.864, 5.05, 5.928], [2.94, 9.692, 9.493], [0.684, 2.842, 9.444], [2.703, 4.146, 11.013], [5.851, 9.776, 11.847], [9.252, 0.925, 7.63], [0.346, 1.408, 5.497], [9.794, 4.699, 10.903], [6.62, 9.999, 7.493], [1.799, 3.466, 8.441], [5.679, 4.941, 7.268], [5.818, 0.955, 5.32], [0.186, 5.92, 11.429], [1.825, 1.175, 6.175], [6.899, 0.501, 11.484], [1.164, 7.209, 6.386], [4.845, 2.131, 5.87], [5.746, 4.946, 5.635], [6.146, 3.729, 9.527], [5.946, 1.848, 11.46], [1.703, 10.051, 6.18], [1.006, 1.651, 10.548], [6.873, 0.002, 17.504], [5.146, 8.517, 11.076], [0.17, 1.457, 14.391], [5.318, 7.782, 7.508], [0.31, 5.913, 6.96], [3.46, 8.271, 5.834], [10.393, 2.068, 11.776], [8.858, 8.914, 8.659], [5.643, 9.071, 8.442], [10.216, 6.224, 12.951], [2.117, 8.838, 8.259], [7.311, 4.863, 5.17], [4.976, 3.59, 5.118], [1.847, 2.175, 7.463], [2.095, 8.552, 6.66], [9.69, 7.664, 9.104], [8.114, 2.874, 10.9], [7.661, 0.306, 10.016], [9.296, 1.217, 6.001], [1.7, 5.478, 11.176], [3.027, 4.017, 9.376], [4.357, 10.012, 8.76], [9.771, 6.56, 7.985], [2.212, 2.674, 11.416], [6.4, 3.652, 7.952], [5.002, 7.804, 5.908], [8.697, 2.614, 5.425], [10.269, 7.287, 10.516], [8.28, 0.032, 5.451], [10.315, 0.414, 9.952], [6.409, 4.572, 12.014], [3.555, 8.749, 10.709], [9.017, 0.154, 9.081], [6.571, 3.29, 11.011], [3.925, 4.701, 11.958], [6.719, 10.214, 5.855], [3.318, 1.574, 5.597], [5.481, 2.404, 7.381], [10.22, 9.441, 13.357], [9.805, 5.039, 14.022], [8.514, 4.124, 5.982], [2.209, 0.486, 10.104], [6.064, 8.851, 5.231], [9.402, 3.33, 11.711], [5.23, 7.039, 11.679], [1.253, 4.799, 7.692], [5.2, 5.601, 12.407], [6.309, 2.38, 23.058], [9.144, 9.51, 20.67], [7.773, 2.378, 24.45], [7.56, 2.116, 18.878], [4.987, 4.099, 21.111], [1.055, 5.881, 23.061], [1.056, 9.385, 23.058], [1.058, 2.384, 23.067], [9.031, 9.394, 22.86], [3.82, 7.634, 24.817], [5.202, 7.552, 16.952], [2.654, 2.958, 15.843], [2.224, 2.399, 19.044], [6.626, 4.126, 24.88], [3.783, 9.395, 22.861], [0.879, 0.838, 19.27], [5.18, 5.859, 19.232], [3.818, 4.132, 24.827], [5.196, 7.629, 23.351], [7.778, 5.878, 24.449], [4.4, 0.311, 16.227], [1.381, 7.633, 24.87], [9.034, 2.382, 22.868], [5.19, 0.631, 23.35], [9.063, 5.91, 17.293], [4.972, 9.389, 19.166], [10.155, 2.504, 19.314], [10.44, 0.634, 23.352], [5.0, 0.545, 21.258], [6.183, 7.656, 18.97], [3.742, 9.322, 20.77], [6.631, 7.629, 24.876], [3.678, 5.885, 20.655], [6.342, 0.466, 19.665], [7.778, 9.382, 24.447], [3.544, 2.373, 20.644], [2.53, 0.452, 20.519], [2.499, 4.191, 20.853], [2.528, 5.881, 24.447], [6.305, 9.38, 23.061], [2.526, 2.382, 24.455], [9.066, 4.133, 24.824], [10.328, 0.707, 21.202], [1.374, 0.631, 24.879], [9.701, 5.657, 19.291], [0.626, 9.127, 19.569], [4.973, 7.61, 21.228], [3.413, 8.254, 14.828], [9.065, 0.63, 24.825], [2.525, 7.71, 20.538], [10.098, 4.228, 21.295], [6.156, 3.953, 19.233], [6.623, 0.631, 24.876], [9.33, 0.012, 18.913], [3.816, 0.634, 24.823], [1.377, 4.135, 24.882], [10.443, 7.634, 23.348], [8.817, 2.402, 20.741], [8.797, 1.105, 17.389], [10.442, 4.13, 23.356], [7.423, 6.574, 20.417], [9.033, 5.884, 22.864], [9.07, 7.635, 24.817], [3.785, 5.878, 22.864], [2.527, 9.385, 24.445], [3.783, 2.386, 22.869], [5.19, 4.127, 23.355], [7.41, 4.593, 17.571], [6.307, 5.877, 23.065], [0.578, 2.912, 16.011], [7.342, 9.051, 19.95], [7.75, 0.718, 21.088], [2.618, 8.568, 17.788], [6.031, 8.95, 14.852], [8.759, 5.494, 15.219], [0.184, 7.236, 17.524], [0.204, 4.386, 17.306], [1.485, 7.719, 18.693], [7.341, 3.743, 15.611], [8.958, 3.861, 13.212], [8.982, 2.674, 16.093], [6.595, 1.522, 15.146], [9.429, 0.301, 13.941], [7.7, 4.136, 20.624], [0.61, 4.35, 14.583], [8.717, 10.407, 15.564], [6.017, 0.042, 15.871], [5.402, 3.782, 14.905], [8.899, 5.82, 20.879], [9.791, 7.509, 21.213], [5.11, 2.192, 19.37], [7.774, 7.286, 17.82], [5.417, 6.17, 13.949], [4.831, 7.472, 15.23], [7.989, 0.586, 12.707], [3.596, 5.771, 15.751], [4.704, 3.914, 17.578], [1.024, 4.172, 19.286], [0.382, 1.189, 17.214], [2.203, 5.955, 18.958], [4.018, 4.085, 16.003]]}, "structure_after_r2SCAN": {"cell_angstrom": [10.5, 10.5, 30.0], "elements": "O O O O Si O Si O O O O O Si O O Si Si Si O Si Si O O O Si O Si O O Si O O O Si O O O O O Si Si O O Si O O O O O Si Si O O O O O O Si Si O Si O O O Si Si O O Si O O Si O Hf Hf O O O O O O O O O O O O Hf O O Hf Hf O O O Hf Hf O O Hf O Hf Hf O Hf Hf Hf Hf O O Hf O Hf O O O O O O O O O O Hf O O O O Hf Hf Hf Hf O O O O Hf O Hf O O Hf O O O O O O O Mo In O O O Mo O O O Mo O Mo O O O O Mo O O O In O O Mo", "tags": "01001111001000010100011011110001001000001110110010001011111100011010110121211222221112211222122211121112112111222212111121112122211212222221211111111111111111111111111111111", "positions_angstrom": [[7.958, 3.794, 7.479], [6.167, 8.36, 9.767], [5.118, 6.359, 5.179], [9.864, 5.05, 5.928], [2.961, 9.628, 9.501], [0.7, 2.805, 9.431], [2.701, 4.074, 10.969], [5.859, 9.67, 11.846], [9.252, 0.925, 7.63], [0.346, 1.408, 5.497], [9.744, 4.577, 10.842], [6.62, 9.999, 7.493], [1.799, 3.466, 8.441], [5.679, 4.941, 7.268], [5.818, 0.955, 5.32], [0.14, 5.764, 11.43], [1.825, 1.175, 6.175], [6.911, 0.387, 11.484], [1.164, 7.209, 6.386], [4.845, 2.131, 5.87], [5.746, 4.946, 5.635], [6.106, 3.678, 9.512], [5.981, 1.748, 11.458], [1.703, 10.051, 6.18], [1.043, 1.58, 10.511], [6.921, -0.698, 17.396], [5.175, 8.408, 11.068], [0.317, 0.705, 14.137], [5.318, 7.782, 7.508], [0.31, 5.913, 6.96], [3.46, 8.271, 5.834], [10.433, 1.969, 11.71], [8.858, 8.914, 8.659], [5.643, 9.071, 8.442], [10.266, 5.871, 13.004], [2.117, 8.838, 8.259], [7.311, 4.863, 5.17], [4.976, 3.59, 5.118], [1.847, 2.175, 7.463], [2.095, 8.552, 6.66], [9.628, 7.624, 9.142], [8.124, 2.726, 10.702], [7.67, 0.219, 10.016], [9.296, 1.217, 6.001], [1.665, 5.376, 11.124], [3.048, 3.982, 9.342], [4.357, 10.012, 8.76], [9.771, 6.56, 7.985], [2.247, 2.592, 11.366], [6.4, 3.652, 7.952], [5.002, 7.804, 5.908], [8.697, 2.614, 5.425], [10.164, 7.15, 10.548], [8.28, 0.032, 5.451], [10.353, 0.352, 9.893], [6.455, 4.455, 11.93], [3.589, 8.638, 10.674], [9.024, 0.123, 9.069], [6.598, 3.167, 10.948], [3.94, 4.612, 11.867], [6.719, 10.214, 5.855], [3.318, 1.574, 5.597], [5.481, 2.404, 7.381], [9.873, 8.867, 13.054], [9.838, 4.587, 13.954], [8.514, 4.124, 5.982], [2.225, 0.399, 10.132], [6.064, 8.851, 5.231], [9.383, 3.158, 11.574], [5.306, 6.937, 11.685], [1.253, 4.799, 7.692], [5.233, 5.452, 12.324], [6.419, 1.491, 22.884], [9.255, 8.644, 20.492], [7.883, 1.488, 24.276], [7.629, 1.301, 18.801], [5.09, 3.215, 20.949], [1.165, 4.991, 22.887], [1.166, 8.496, 22.883], [1.168, 1.494, 22.893], [9.141, 8.504, 22.686], [3.93, 6.745, 24.642], [5.212, 6.873, 16.969], [2.759, 2.313, 15.511], [2.277, 1.541, 18.909], [6.736, 3.236, 24.706], [3.893, 8.505, 22.687], [0.97, -0.037, 19.048], [5.25, 4.957, 19.058], [3.928, 3.243, 24.653], [5.306, 6.739, 23.177], [7.888, 4.988, 24.275], [4.321, -0.228, 16.417], [1.491, 6.744, 24.695], [9.144, 1.492, 22.694], [5.3, -0.259, 23.176], [9.132, 5.145, 17.212], [5.064, 8.556, 19.043], [10.17, 1.619, 19.048], [10.55, -0.256, 23.178], [5.073, -0.316, 21.1], [6.231, 6.804, 18.93], [3.799, 8.455, 20.607], [6.741, 6.739, 24.702], [3.757, 4.992, 20.492], [6.433, -0.391, 19.546], [7.888, 8.493, 24.272], [3.63, 1.491, 20.486], [2.617, -0.432, 20.313], [2.596, 3.313, 20.685], [2.638, 4.991, 24.272], [6.415, 8.49, 22.887], [2.636, 1.492, 24.281], [9.176, 3.243, 24.65], [10.435, -0.129, 20.993], [1.484, -0.259, 24.705], [9.836, 4.837, 19.164], [0.685, 8.271, 19.456], [5.084, 6.735, 21.013], [3.182, 7.621, 15.056], [9.175, -0.26, 24.651], [2.59, 6.824, 20.444], [10.212, 3.317, 21.107], [6.241, 3.079, 19.073], [6.733, -0.259, 24.701], [9.419, -0.846, 18.683], [3.926, -0.256, 24.649], [1.487, 3.245, 24.707], [10.553, 6.744, 23.174], [8.92, 1.532, 20.58], [8.925, 0.437, 17.296], [10.552, 3.241, 23.181], [7.509, 5.717, 20.326], [9.143, 4.994, 22.69], [9.18, 6.745, 24.643], [3.895, 4.989, 22.69], [2.637, 8.496, 24.271], [3.893, 1.496, 22.695], [5.3, 3.238, 23.181], [7.542, 3.725, 17.445], [6.417, 4.987, 22.89], [0.674, 2.192, 15.743], [7.446, 8.214, 19.801], [7.867, -0.158, 20.944], [2.714, 7.781, 17.782], [5.783, 8.436, 14.835], [8.812, 4.938, 15.179], [0.297, 6.436, 17.382], [0.285, 3.549, 17.135], [1.566, 6.86, 18.598], [7.434, 3.052, 15.427], [8.872, 3.574, 13.074], [9.063, 1.896, 15.76], [6.48, 0.943, 15.172], [9.368, -0.243, 13.849], [7.809, 3.293, 20.47], [0.593, 3.737, 14.41], [8.748, 9.741, 15.454], [5.891, -0.533, 15.905], [5.524, 3.309, 14.638], [8.985, 4.934, 20.736], [9.894, 6.635, 21.06], [5.169, 1.332, 19.195], [7.812, 6.441, 17.752], [5.337, 5.829, 13.906], [4.672, 6.909, 15.301], [8.003, 0.457, 12.7], [3.662, 5.085, 15.771], [4.873, 3.02, 17.309], [1.089, 3.305, 19.112], [0.482, 0.467, 16.983], [2.286, 5.1, 18.805], [4.147, 3.394, 15.784]]}, "run_times": ["melt and quench of 2 cells with the learned potential PET-MAD, 64 runs (173 atoms): 3,303 to 6,552 s each on 4 vCPUs (AMD EPYC).", "r²SCAN relaxation, 128 runs (173 atoms): 122 to 1,024 s each on 16 vCPUs (AMD EPYC, Intel Xeon).", "HSE06 single point, 3 runs (173 atoms): 577 to 1,211 s each on 16 vCPUs (AMD EPYC, Intel Xeon)."]}